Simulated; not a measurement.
{"material": "amorphous SiO₂/largely crystalline HfO₂ with an oxide layer of 75% Sn and 25% Ce", "family": "dipole layers between amorphous silica and largely crystalline hafnia", "design": {"dopant": "Sn", "codopant": "Ce", "share": 25}, "added_cations_1e14_per_cm2": {"Ce": 1.81, "Sn": 5.44}, "method": "Learned potentials made this structure. NEP89 quenched the two films, and PET-MAD relaxed them, and then, with every mass set to 25 u, melted the middle of the stack at 5000 K, held it at 3200 K for 4.5 ps, cooled it to 1400 K in 9 ps and then to 100 K, and relaxed it. r²SCAN at 500 eV (PAW, Γ point, dipole correction) then relaxed it for up to 12 steps, towards 0.12 eV/Å. Atoms tagged 0 stayed where the potentials put them, and those tagged 2 moved as one body. The undoped stacks' and crystalline oxides' values were calculated beforehand in the DFT code, with the same PAW files. A threshold shift is the vacuum step of a blank, which is the same stack with a layer of HfO₂, less this stack's.", "check_against_measurements": "This method missed its check: for six elements, differences between mean shifts were 0.32 V off, where 0.25 was allowed and predicting no change gives 0.44. That supports a large change's direction, and not its size. The other quantities are unchecked. No measured shift was compared for Ce. No measured shift was compared for Sn.", "limits": "There is no silicon channel, gate metal or fixed charge, and the layer was put at the interface by hand. The potentials have no explicit long-range electrostatics. PET-MAD's energies favour large dipoles more than r²SCAN's do, so it probably exaggerates differences between layers. The slab's free faces can set its gap. The melt's height is fixed by an assumed volume for each oxide, which the added thickness mostly repeats.", "note": "This is one small glass. Its step scatters from glass to glass by 0.6 to 1.2 V, depending on the layer, so only the mean of many is a prediction. A state's shares are as the DFT code divides it among the atoms, and another division would give other shares.", "zero_of_the_shifts": "The blank only adds HfO₂ to HfO₂, which should shift nothing, yet its vacuum step lies 0.26 ± 0.05 V from that of the stack with no layer, for an unknown cause. So the zero of these shifts is unsure by about that much, and those from the blank were mostly more negative than the measured ones. This layer's mean shift is negative from the blank and positive from the stack with no layer, so the calculation doesn't show which way it moves a threshold.", "threshold_shift_of_all_cells_V": {"mean": -0.17, "standard_error": 0.061, "cells": 120, "mean_from_the_stack_with_no_layer": 0.108}, "r2SCAN": {"vacuum_step_hafnia_less_silica_eV": -0.836, "slab_gap_eV": 1.171, "highest_filled_state_shares": {"O": 0.96, "Si": 0.0, "Hf": 0.04, "Ce": 0.0, "Sn": 0.0}, "lowest_empty_state_shares": {"O": 0.04, "Si": 0.0, "Hf": 0.0, "Ce": 0.96, "Sn": 0.0}, "threshold_shift_V": -0.809, "largest_force_left_eV_per_angstrom": 0.12, "dopants": {"Ce": {"effective_coordination_number": 4.65, "oxygen_bond_angstrom": 2.22, "share_of_its_oxygens_on_Si": 0.27, "share_of_its_oxygens_on_Hf": 0.64}, "Sn": {"effective_coordination_number": 4.79, "oxygen_bond_angstrom": 2.013, "share_of_its_oxygens_on_Si": 0.25, "share_of_its_oxygens_on_Hf": 0.71}}, "Si_O_Si_bridges": 42, "oxygens_on_one_Si": 12, "O_O_bonds": 0}, "structure_from_the_learned_potentials": {"cell_angstrom": [10.5, 10.5, 29.0], "elements": "O O O O O O Si Si Si O O O Si O Si Si Si Si O O O O O Si O O O Si O O Si O O O Si O O O Si O O Si O O O O O Si Si O Si O O O O O Si O O Si O Si O Si Si Si O O Si O O O O Hf Hf O Hf Hf O O Hf O O O Hf O O O O O O O Hf O Hf O O O O O Hf Hf O O O Hf Hf Hf O Hf O Hf O O O Hf O Hf O O O O O Hf O O O O O Hf O O Hf O Hf O O O Hf O O Hf Hf O O O O Ce O O Sn O Sn O O O O O Ce O O Sn O Sn O Sn O Sn", "tags": "110011000000110100011000011101011011011011000001000010111000010101010111122221121222212121222121212221222112111121121212212111122212111111112212111111111111111111111111", "positions_angstrom": [[2.35, 4.72, 12.91], [3.338, 5.506, 10.552], [2.245, 6.961, 5.823], [9.739, 0.756, 5.037], [2.098, 1.341, 11.142], [8.835, 8.931, 10.46], [4.377, 3.445, 6.605], [8.325, 4.834, 6.385], [2.793, 5.748, 6.752], [3.972, 4.904, 5.972], [1.731, 2.239, 8.675], [9.006, 8.667, 5.364], [9.79, 0.378, 13.685], [3.493, 9.762, 12.073], [6.05, 4.673, 8.613], [9.806, 3.158, 12.239], [5.438, 9.182, 6.441], [8.047, 7.608, 6.162], [8.058, 1.578, 6.808], [5.909, 3.789, 12.581], [4.141, 7.976, 10.218], [2.16, 9.079, 7.574], [0.265, 2.458, 6.613], [9.608, 6.411, 8.396], [4.755, 3.789, 8.165], [6.675, 3.978, 9.92], [4.576, 1.609, 12.177], [10.064, 9.965, 10.708], [3.973, 8.956, 5.766], [7.538, 5.721, 11.768], [6.451, 1.424, 6.685], [0.346, 3.246, 10.947], [3.608, 7.413, 18.21], [10.213, 9.863, 7.244], [2.417, 5.928, 11.875], [1.016, 6.447, 11.29], [1.187, 9.284, 5.166], [5.604, 6.161, 9.179], [3.564, 0.692, 11.314], [9.506, 5.06, 7.498], [9.14, 6.145, 9.886], [5.137, 2.575, 13.347], [5.422, 9.258, 8.084], [1.712, 4.614, 7.223], [3.032, 2.526, 6.491], [6.487, 8.022, 6.035], [5.645, 2.652, 5.973], [4.013, 6.524, 9.508], [9.346, 2.083, 5.947], [3.34, 6.514, 8.064], [2.411, 8.58, 6.038], [6.914, 4.845, 7.232], [8.277, 3.089, 11.687], [8.411, 7.38, 7.77], [0.75, 9.328, 9.764], [10.152, 0.992, 10.105], [0.98, 1.969, 10.145], [0.404, 7.352, 8.167], [8.251, 6.157, 5.448], [1.647, 2.975, 7.246], [6.047, 0.08, 5.882], [4.122, 8.298, 11.866], [5.942, 1.275, 8.218], [7.085, 4.174, 11.5], [10.173, 9.781, 5.623], [5.464, 0.034, 9.127], [8.738, 3.546, 5.463], [4.074, 0.48, 9.791], [0.667, 8.96, 8.188], [2.635, 0.783, 16.157], [10.125, 10.041, 12.325], [10.072, 1.941, 13.256], [2.528, 3.47, 16.465], [2.171, 4.463, 22.431], [9.168, 4.456, 22.437], [0.419, 0.321, 22.139], [0.424, 7.046, 23.532], [0.52, 5.918, 19.906], [5.612, 7.221, 19.852], [7.422, 5.572, 22.152], [9.587, 6.378, 15.043], [7.422, 0.322, 22.146], [5.673, 5.902, 23.963], [0.403, 3.043, 21.948], [3.92, 1.793, 23.532], [2.317, 1.87, 20.018], [2.169, 0.653, 23.949], [6.023, 1.867, 14.546], [5.668, 3.091, 23.917], [9.224, 10.1, 20.217], [2.179, 8.346, 23.895], [3.938, 8.295, 21.944], [0.415, 1.794, 23.531], [0.313, 7.516, 18.671], [3.929, 7.048, 23.532], [6.458, 10.017, 10.264], [9.175, 8.343, 23.909], [5.695, 8.136, 12.223], [2.175, 5.906, 23.955], [2.162, 3.093, 23.898], [5.674, 9.708, 22.428], [3.94, 6.143, 19.874], [9.171, 0.648, 23.957], [3.923, 0.322, 22.137], [5.679, 8.344, 23.907], [7.519, 0.756, 19.625], [7.374, 1.051, 15.984], [5.674, 4.457, 22.44], [1.841, 9.874, 20.357], [5.762, 3.516, 18.645], [2.147, 4.648, 20.274], [4.22, 1.92, 16.114], [5.665, 0.648, 23.955], [0.899, 5.638, 15.313], [0.345, 4.555, 18.405], [7.418, 1.794, 23.539], [5.578, 0.371, 16.579], [9.17, 9.707, 22.43], [3.878, 3.006, 14.314], [9.177, 5.901, 23.961], [3.928, 3.044, 21.951], [7.877, 10.173, 17.785], [3.926, 5.57, 22.147], [2.12, 8.588, 18.846], [9.922, 4.573, 13.013], [5.709, 4.769, 20.337], [4.075, 2.207, 18.194], [9.161, 3.091, 23.915], [7.416, 3.041, 21.954], [2.172, 9.712, 22.424], [2.194, 7.137, 20.271], [0.42, 5.569, 22.146], [9.204, 3.235, 18.114], [9.188, 5.335, 20.441], [0.455, 0.849, 19.888], [9.345, 2.014, 16.442], [0.467, 10.045, 18.021], [4.248, 5.832, 15.031], [2.306, 3.452, 18.522], [7.581, 4.64, 18.482], [0.418, 8.294, 21.946], [7.426, 7.048, 23.539], [7.361, 6.092, 19.945], [7.428, 8.292, 21.949], [8.345, 0.254, 14.442], [7.905, 5.304, 15.357], [5.821, 1.994, 20.046], [5.591, 8.66, 18.087], [3.989, 4.714, 18.491], [0.373, 10.444, 14.804], [0.707, 0.954, 16.429], [9.388, 7.906, 16.22], [9.647, 6.142, 11.81], [6.087, 7.182, 16.799], [3.192, 7.198, 12.566], [7.315, 2.126, 17.978], [0.699, 2.082, 18.151], [9.197, 2.104, 19.746], [6.97, 7.981, 10.537], [5.607, 3.658, 16.579], [7.937, 7.658, 18.922], [4.106, 0.906, 19.887], [5.859, 10.03, 20.142], [2.619, 4.73, 14.873], [9.393, 7.307, 13.343], [6.001, 5.475, 15.787], [3.703, 9.924, 18.611], [9.308, 8.702, 17.988]]}, "structure_after_r2SCAN": {"cell_angstrom": [10.5, 10.5, 29.0], "elements": "O O O O O O Si Si Si O O O Si O Si Si Si Si O O O O O Si O O O Si O O Si O O O Si O O O Si O O Si O O O O O Si Si O Si O O O O O Si O O Si O Si O Si Si Si O O Si O O O O Hf Hf O Hf Hf O O Hf O O O Hf O O O O O O O Hf O Hf O O O O O Hf Hf O O O Hf Hf Hf O Hf O Hf O O O Hf O Hf O O O O O Hf O O O O O Hf O O Hf O Hf O O O Hf O O Hf Hf O O O O Ce O O Sn O Sn O O O O O Ce O O Sn O Sn O Sn O Sn", "tags": "110011000000110100011000011101011011011011000001000010111000010101010111122221121222212121222121212221222112111121121212212111122212111111112212111111111111111111111111", "positions_angstrom": [[2.439, 4.685, 12.802], [3.47, 5.491, 10.52], [2.245, 6.961, 5.823], [9.739, 0.756, 5.037], [2.099, 1.344, 11.136], [8.84, 9.005, 10.447], [4.377, 3.445, 6.605], [8.325, 4.834, 6.385], [2.793, 5.748, 6.752], [3.972, 4.904, 5.972], [1.731, 2.239, 8.675], [9.006, 8.667, 5.364], [10.008, 0.45, 13.603], [3.51, 9.787, 12.054], [6.05, 4.673, 8.613], [9.936, 3.253, 12.196], [5.438, 9.182, 6.441], [8.047, 7.608, 6.162], [8.058, 1.578, 6.808], [5.993, 3.827, 12.443], [4.184, 7.988, 10.21], [2.16, 9.079, 7.574], [0.265, 2.458, 6.613], [9.608, 6.411, 8.396], [4.755, 3.789, 8.165], [6.78, 4.012, 9.871], [4.645, 1.623, 12.026], [10.093, 10.012, 10.667], [3.973, 8.956, 5.766], [7.598, 5.794, 11.758], [6.451, 1.424, 6.685], [0.426, 3.312, 10.878], [4.005, 7.573, 17.923], [10.213, 9.863, 7.244], [2.471, 5.895, 11.773], [1.093, 6.36, 11.097], [1.187, 9.284, 5.166], [5.646, 6.181, 9.148], [3.57, 0.699, 11.26], [9.506, 5.06, 7.498], [9.135, 6.165, 9.878], [5.276, 2.577, 13.171], [5.422, 9.258, 8.084], [1.712, 4.614, 7.223], [3.032, 2.526, 6.491], [6.487, 8.022, 6.035], [5.645, 2.652, 5.973], [4.068, 6.546, 9.475], [9.346, 2.083, 5.947], [3.34, 6.514, 8.064], [2.411, 8.58, 6.038], [6.914, 4.845, 7.232], [8.404, 3.194, 11.657], [8.411, 7.38, 7.77], [0.769, 9.348, 9.75], [10.159, 1.036, 10.064], [1.002, 1.989, 10.128], [0.404, 7.352, 8.167], [8.251, 6.157, 5.448], [1.647, 2.975, 7.246], [6.047, 0.08, 5.882], [4.104, 8.309, 11.857], [5.942, 1.275, 8.218], [7.195, 4.243, 11.437], [10.173, 9.781, 5.623], [5.444, 0.032, 9.113], [8.738, 3.546, 5.463], [4.028, 0.451, 9.729], [0.667, 8.96, 8.188], [2.961, 0.853, 15.962], [10.269, 10.082, 12.261], [10.229, 2.016, 13.165], [2.848, 3.572, 16.277], [2.596, 4.645, 22.143], [9.593, 4.639, 22.149], [0.844, 0.504, 21.851], [0.85, 7.229, 23.244], [0.926, 6.098, 19.649], [6.006, 7.394, 19.581], [7.848, 5.754, 21.864], [9.905, 6.522, 14.926], [7.848, 0.505, 21.858], [6.099, 6.085, 23.675], [0.829, 3.226, 21.66], [4.346, 1.976, 23.244], [2.728, 2.02, 19.783], [2.594, 0.836, 23.661], [6.205, 1.862, 14.32], [6.093, 3.273, 23.629], [9.634, 10.222, 19.921], [2.605, 8.529, 23.607], [4.364, 8.478, 21.656], [0.841, 1.977, 23.243], [0.674, 7.706, 18.464], [4.354, 7.231, 23.244], [6.41, 10.026, 10.285], [9.6, 8.526, 23.621], [5.666, 8.135, 12.256], [2.6, 6.089, 23.667], [2.588, 3.275, 23.61], [6.1, 9.89, 22.14], [4.34, 6.317, 19.573], [9.596, 0.831, 23.669], [4.349, 0.505, 21.849], [6.104, 8.527, 23.619], [7.918, 0.936, 19.411], [7.667, 1.243, 15.846], [6.099, 4.64, 22.152], [2.244, 10.033, 20.076], [6.155, 3.674, 18.396], [2.573, 4.839, 20.004], [4.524, 2.001, 15.92], [6.091, 0.83, 23.667], [1.24, 5.817, 15.189], [0.75, 4.718, 18.172], [7.844, 1.977, 23.251], [5.929, 0.508, 16.469], [9.595, 9.89, 22.142], [4.062, 3.048, 14.152], [9.603, 6.083, 23.673], [4.354, 3.226, 21.663], [8.244, 10.364, 17.563], [4.352, 5.753, 21.859], [2.512, 8.748, 18.567], [10.069, 4.662, 12.969], [6.116, 4.95, 20.052], [4.458, 2.357, 17.971], [9.587, 3.274, 23.627], [7.842, 3.224, 21.666], [2.598, 9.895, 22.136], [2.611, 7.32, 19.994], [0.846, 5.751, 21.858], [9.602, 3.415, 17.905], [9.593, 5.5, 20.148], [0.866, 1.016, 19.646], [9.71, 2.198, 16.235], [0.851, 10.22, 17.776], [4.601, 5.858, 14.724], [2.696, 3.602, 18.32], [7.97, 4.808, 18.212], [0.844, 8.476, 21.658], [7.852, 7.231, 23.251], [7.76, 6.26, 19.673], [7.854, 8.475, 21.661], [8.58, 0.316, 14.363], [8.25, 5.402, 15.18], [6.202, 2.175, 19.812], [5.989, 8.811, 17.815], [4.392, 4.864, 18.202], [0.657, 10.555, 14.657], [1.05, 1.13, 16.221], [9.729, 8.059, 16.067], [9.747, 6.201, 11.75], [6.423, 7.285, 16.508], [3.134, 7.214, 12.506], [7.711, 2.303, 17.79], [1.074, 2.252, 17.936], [9.601, 2.256, 19.526], [6.98, 8.02, 10.609], [6.013, 3.72, 16.31], [8.282, 7.837, 18.649], [4.522, 1.05, 19.63], [6.266, 10.204, 19.883], [2.907, 4.837, 14.713], [9.594, 7.44, 13.219], [6.335, 5.564, 15.552], [4.106, 10.067, 18.377], [9.682, 8.916, 17.817]]}, "run_times": ["melt and quench of 2 cells with the learned potential PET-MAD, 64 runs (168 atoms): 2,030 to 7,468 s each on 4 vCPUs (AMD EPYC, Intel Xeon).", "r²SCAN relaxation, 128 runs (168 atoms): 374 to 7,427 s each on 16 vCPUs (AMD EPYC, Intel Xeon).", "HSE06 single point, 3 runs (168 atoms): 549 to 1,929 s each on 16 vCPUs (AMD EPYC, Intel Xeon)."]}